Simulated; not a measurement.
{"formula": "LiMnPO4", "space_group": "Cmcm", "property": "lattice thermal conductivity", "of": {"temperature_K": 600}, "method": {"name": "the phonons' Boltzmann equation with three-phonon, four-phonon and isotope scattering but none by spins, and wave-like tunnelling between branches, on forces from r²SCAN+U", "program": "The DFT code, phono3py 4.13 and FourPhonon 1.3, with our own scripts for the force constants", "known_error": "In our test of r²SCAN near 300 K on 7 crystals with such strongly damped phonons, it was typically a factor of 1.4 from the measured value, and mostly too low. None of those was a metal or a magnet, or held hydrogen."}, "notes": ["The crystal is taken as perfectly ordered, and any mixing of its elements on one kind of site, as in a solid solution, would usually lower the conductivity, and greatly if their masses differ widely.", "The conductivity is a mean over directions, for the perfect lattice as it is at 0 K, whether or not that survives to this temperature.", "The force constants were fitted to the forces in 100 randomly displaced supercells, with Born charges found by perturbation theory with PBEsol+U, on the crystal as relaxed in that, with a U of 3.9 eV on Mn.", "The forces are those of the antiferromagnetic state that was calculated, at 0 K. Heat that the spins carry is left out, and so is their scattering of phonons. That scattering would lower the lattice's part, above all where the spins are disordered. In our test at 300 K, MnF₂, MnO and MnTe, and NiO and Fe₂O₃ with a U, came out at 0.7 to 1.4 times their measured conductivities, but Cr₂O₃ at 3.4 times.", "The strongest bonds set the cubic forces' share, which says little of a loosely held atom.", "The carriers' medians are weighted by the heat that each mode carries, and that of the free path needn't be the product of the other two. These medians follow whichever modes still carry the heat, so more scattering can raise them.", "Branches are counted from the lowest at each wavevector.", "The phonons' mesh has 630 wavevectors, and a listed mode's share of the heat is that of all its equivalent wavevectors together. The modes nearest Γ also stand for the longer waves that the mesh misses, so their shares, and those of the lowest frequencies, depend on the mesh. The four-phonon rates are sampled at random, so the lifetime and share of a mode that is scattered mostly that way can be far off.", "Tunnelling between branches is in the conductivity, and is left out of the shares of the heat and of the medians.", "An element's sites are numbered in the order in which the structure lists them.", "The heat capacity and the diffusivity too are the vibrations' alone.", "Wavevectors q are in the reciprocal axes of the conventional cell. After ≡ comes the shortest equivalent one.", "The remaining notes are on the crystal's structure and ground state.", "In our tests on oxides of divalent Mn or Ni, the gap in r²SCAN with a U was mostly too narrow, by up to 1.8 eV.", "r²SCAN+U can choose the wrong magnetic order, or give one to a crystal that really has none."], "caution": "Some of these results are doubtful; see the notes after them.", "structure": {"cell": {"a": 5.59, "b": 8.386, "c": 6.227}, "sites": [["Li", "4c", 0, 0.3354, 0.25], ["Mn", "4a", 0, 0, 0], ["P", "4c", 0, 0.6459, 0.25], ["O", "8f", 0, 0.2521, 0.5473], ["O", "8g", 0.2214, 0.5316, 0.25]], "relaxed_in": "r²SCAN+U (U = 1.7 eV on Mn)", "starting_structure": "a calculated one from the Materials Cloud three-dimensional crystals database, as copied in the data set Massive Atomic Diversity"}, "values": {"conductivity_W_per_m_K": 3.1, "conductivity_by_axis_W_per_m_K": {"a": 3.2, "b": 2.9, "c": 3.3}, "isotopically_pure_conductivity_W_per_m_K": 3.1, "conductivity_in_100_nm_grains_W_per_m_K": 2.8, "conductivity_by_axis_within_one_100_nm_grain_W_per_m_K": {"a": 2.9, "b": 2.5, "c": 3.0}, "frequency_below_which_heat_is_carried_in_100_nm_grains_cm-1": {"50%": 100, "90%": 312}, "percent_of_heat_by_the_lowest_three_branches_in_100_nm_grains": 67, "lattice_thermal_diffusivity_mm2_per_s": 0.9, "isochoric_heat_capacity_MJ_per_m3_K": 3.5, "heat_carriers": {"median_free_path_nm": 8.0, "median_speed_km_per_s": 3.4, "median_lifetime_ps": 2.1, "percent_of_heat_capacity_that_carries_half_the_heat": 1.1}, "frequency_below_which_heat_is_carried_cm-1": {"50%": 91, "90%": 275}, "percent_of_heat_by_frequency_cm-1": {"0 to 100": 56, "100 to 200": 29, "200 to 300": 5, "300 to 400": 1, "400 to 500": 1, "500 to 600": 1, "600 to 700": 0, "700 to 800": 0, "800 to 900": 0, "900 to 1000": 4, "over 1000": 3}, "percent_of_heat_by_branch": {"1": 22, "2": 26, "3": 23, "4": 4, "5": 4, "6": 2, "7 to 42": 20}, "modes_that_carry_the_most_heat": [{"branch": 3, "at": "q = (0, 1/5, 0)", "equivalent_wavevectors": 2, "frequency_cm-1": 61, "speed_km_per_s": 7.5, "lifetime_ps": 8.5, "percent_of_heat": 3.4}, {"branch": 3, "at": "q = (1/9, 1/5, 0)", "equivalent_wavevectors": 4, "frequency_cm-1": 72, "speed_km_per_s": 6.5, "lifetime_ps": 5.0, "percent_of_heat": 2.4}, {"branch": 3, "at": "q = (0, 1/5, 1/7)", "equivalent_wavevectors": 4, "frequency_cm-1": 79, "speed_km_per_s": 6.8, "lifetime_ps": 4.2, "percent_of_heat": 2.2}, {"branch": 2, "at": "q = (0, 0, 1/7)", "equivalent_wavevectors": 2, "frequency_cm-1": 30, "speed_km_per_s": 4.0, "lifetime_ps": 19, "percent_of_heat": 2.0}, {"branch": 3, "at": "q = (1/9, 1/5, 1/7)", "equivalent_wavevectors": 8, "frequency_cm-1": 88, "speed_km_per_s": 6.3, "lifetime_ps": 2.4, "percent_of_heat": 1.9}, {"branch": 3, "at": "q = (1/9, 0, 0)", "equivalent_wavevectors": 2, "frequency_cm-1": 51, "speed_km_per_s": 7.5, "lifetime_ps": 5.8, "percent_of_heat": 1.8}, {"branch": 1, "at": "q = (1/9, 0, 1/7)", "equivalent_wavevectors": 4, "frequency_cm-1": 37, "speed_km_per_s": 3.6, "lifetime_ps": 12, "percent_of_heat": 1.7}, {"branch": 2, "at": "q = (0, 1/5, 0)", "equivalent_wavevectors": 2, "frequency_cm-1": 30, "speed_km_per_s": 3.7, "lifetime_ps": 16, "percent_of_heat": 1.6}], "heat_capacity_weighted_anharmonic_linewidth_percent_of_frequency": 7.4, "that_linewidth_without_four_phonon_scattering_percent": 4.7, "cubic_forces_at_classical_thermal_displacements_percent_of_harmonic": 21, "four_phonon_percent_of_heat_carrying_phonons_scattering": 17, "tunnelling_percent_of_conductivity": 20}, "ground_state": {"method": "r²SCAN+U", "program": "dft", "energy_above_hull_meV_per_atom": 17, "magnetic_order": "antiferromagnetic"}, "notes_on_the_results": {"notes": ["The conductivity would be 24% higher without four-phonon scattering, and 1% higher in the relaxation-time approximation.", "Our own correction for the longest sound waves, which phono3py's mesh samples poorly, gives 10% of the conductivity.", "The grains' walls are taken to scatter every phonon. The conductivity in grains includes 0.61 W/(m K) of tunnelling, which was calculated again with the walls' scattering added to the modes' widths. The values by axis within one grain include tunnelling.", "Tunnelling isn't calculated again for the mean values without four-phonon scattering and with one isotope of each element, but is held at 0.61 W/(m K).", "By the fitted force constants, the lowest optical mode at Γ is 127 cm⁻¹, moving the atoms mostly along c, with 61% of its kinetic energy on O (59% on O1), 28% on P and 11% on Li; and the lowest mode of the waves that double the cell, at the zone-boundary point q = (1, 0, 0) ≡ (0, 1, 0), is 83 cm⁻¹, moving the atoms mostly along a, with 59% of its kinetic energy on Mn, 23% on O (23% on O2) and 11% on Li. A mode can be low because its atoms are heavy, so these shares needn't show which atom is held most loosely.", "At 600 K its phonons are strongly damped. Heat then also shifts their frequencies, which is left out, and can change the value by a third or more.", "A separate calculation of its harmonic spectrum, by frozen waves, found no imaginary mode at its own wavevectors.", "The remaining notes are on the crystal's structure and ground state.", "The crystal lies 17 meV per atom above another structure of this formula, a measured one (COD 9011037) in space group Pnma."]}, "run_times": {"this_property": ["Drawing of randomly displaced supercells: 2 s on 4 vCPUs (AMD EPYC).", "r²SCAN+U single point, 100 runs (spin-polarised): from 5 s (42 atoms, 2×2×2 k-mesh) to 29 s (56 atoms, 6 k-points) on 16 vCPUs, summing to 20 min.", "r²SCAN+U single point, 4 runs (42 atoms, 6 k-points, spin-polarised): 10 to 19 s each on 4 vCPUs (AMD EPYC), summing to 51 s.", "PBEsol+U single point (14 atoms, 60 k-points, spin-polarised): 10 s on 4 vCPUs (AMD EPYC).", "PBEsol+U single point (14 atoms, 288 k-points, spin-polarised): 9 s on 16 vCPUs (AMD EPYC).", "PBEsol+U relaxation (14 atoms, 60 k-points, spin-polarised, 5 steps): 8 s on 16 vCPUs (AMD EPYC).", "PBEsol+U single point with band energies, 2 runs (14 atoms, 288 k-points, spin-polarised): 7 s (bands at 10 k-points) and 15 s (bands at 129 k-points) on 16 vCPUs (AMD EPYC).", "PBEsol+U DFPT permittivity and Born charges with their ground state (14 atoms, 60 k-points, further k-points of its own for the field's response, spin-polarised): 19 s on 16 vCPUs (AMD EPYC).", "phono3py and FourPhonon, phonon Boltzmann transport with three-phonon scattering and randomly sampled four-phonon processes, after a fit of force constants to given forces (14 atoms, 630 three-phonon q-points): 5.0 min on 16 vCPUs (Intel Xeon).", "Together these used 7.0 vCPU-hours."]}}